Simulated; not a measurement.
{"formula": "C16H16N2S2", "space_group": "P-1", "property": "relaxed structure and formation energy", "method": {"name": "r²SCAN+rVV10", "program": "dft", "known_error": "On molecular and organic crystals with hydrogen in our tests, none with a Hubbard U, it put 14 formation energies 0.1 eV per atom below their measured enthalpies, and made volumes 5% too small, on average. Its competing phases and elements may have used any of our builds. Put on one zero, their energies agreed within 0.13 meV per atom in nine of ten, but about one magnetic run in fifty ended in another state."}, "notes": ["The hull is built from a list of measured and predicted phases of these elements, in the same method. Most of those were relaxed by a learned potential and then loosely by DFT, which in a few left the potential's cell as it was.", "The formation energy leaves out zero-point energy, which matters with so much hydrogen, and in our tests those of compounds rich in N–H bonds lay 0.06 to 0.19 eV per atom below their measured enthalpies.", "The cohesive energy is relative to free atoms, and not to free molecules.", "An organic compound can lie far above the hull and still keep, since its bonds change only over high barriers.", "The groups are judged by their atoms' distances, and leave out bonds to metals.", "A label such as C1 counts that element's sites, in the structure's order.", "The formation energy is relative to graphite, H₂ molecules, N₂ molecules and orthorhombic S₈.", "Our list of phases has no other structure of this formula, so none was compared.", "In a crystal of molecules, the gap in r²SCAN+rVV10 was typically 35 to 45% narrower than by G₀W₀ in our tests."], "structure": {"cell": {"a": 8.583, "b": 9.204, "c": 10.257, "alpha": 106.85, "beta": 98.86, "gamma": 102.45}, "sites": [["C", "2i", 0.0219, 0.2835, 0.3524], ["C", "2i", 0.0553, 0.7052, 0.1662], ["C", "2i", 0.0996, 0.254, 0.8683], ["C", "2i", 0.1012, 0.1306, 0.9214], ["C", "2i", 0.15, 0.8001, 0.6586], ["C", "2i", 0.1855, 0.9254, 0.607], ["C", "2i", 0.201, 0.4386, 0.2451], ["C", "2i", 0.2175, 0.6109, 0.3277], ["C", "2i", 0.2469, 0.3426, 0.8551], ["C", "2i", 0.2475, 0.0976, 0.9626], ["C", "2i", 0.2792, 0.7498, 0.7151], ["C", "2i", 0.3462, 0.9986, 0.6118], ["C", "2i", 0.3932, 0.3098, 0.8969], ["C", "2i", 0.3938, 0.188, 0.9512], ["C", "2i", 0.4399, 0.8211, 0.7166], ["C", "2i", 0.4739, 0.9457, 0.6653], ["H", "2i", -0.0034, 0.6759, 0.3429], ["H", "2i", -0.0142, 0.0613, 0.9284], ["H", "2i", 0.0438, 0.6977, 0.8406], ["H", "2i", 0.086, 0.966, 0.5652], ["H", "2i", 0.2014, 0.4248, 0.136], ["H", "2i", 0.2252, 0.625, 0.4378], ["H", "2i", 0.2473, 0.4403, 0.8164], ["H", "2i", 0.2476, 0.0004, 1.0024], ["H", "2i", 0.2532, 0.6503, 0.7523], ["H", "2i", 0.3046, 0.4047, 0.2918], ["H", "2i", 0.3297, 0.6852, 0.3175], ["H", "2i", 0.3713, 0.098, 0.5743], ["H", "2i", 0.4003, -0.0024, 0.3314], ["H", "2i", 0.4613, 0.2212, 0.2426], ["H", "2i", 0.5078, 0.379, 0.8878], ["H", "2i", 0.5083, 0.1619, 0.9824], ["N", "2i", 0.0489, 0.3341, 0.2467], ["N", "2i", 0.0785, 0.6636, 0.2799], ["S", "2i", 0.1701, 0.3158, 0.4938], ["S", "2i", 0.1903, 0.7086, 0.0638]], "relaxed_in": "r²SCAN+rVV10", "before_relaxation": {"source": "a measured one from the Crystallography Open Database", "space_group": "P-1", "cell": {"a": 8.665, "b": 9.46, "c": 10.346, "alpha": 105.55, "beta": 98.93, "gamma": 101.54}, "sites": [["C", "2i", 0.0244, 0.2931, 0.3558], ["C", "2i", 0.0528, 0.7026, 0.1624], ["C", "2i", 0.102, 0.2564, 0.8724], ["C", "2i", 0.1047, 0.1346, 0.9232], ["C", "2i", 0.1429, 0.7919, 0.6544], ["C", "2i", 0.1715, 0.9159, 0.6044], ["C", "2i", 0.1981, 0.4422, 0.2455], ["C", "2i", 0.2134, 0.6076, 0.323], ["C", "2i", 0.2463, 0.3421, 0.86], ["C", "2i", 0.249, 0.0998, 0.9617], ["C", "2i", 0.2748, 0.7464, 0.7086], ["C", "2i", 0.3266, 0.9911, 0.6089], ["C", "2i", 0.3906, 0.3073, 0.8994], ["C", "2i", 0.3918, 0.1864, 0.9504], ["C", "2i", 0.4304, 0.8208, 0.7102], ["C", "2i", 0.4562, 0.9436, 0.6604], ["H", "2i", 0.0012, 0.6642, 0.3226], ["H", "2i", 0.0078, 0.0756, 0.9313], ["H", "2i", 0.0298, 0.6867, 0.8215], ["H", "2i", 0.0838, 0.9483, 0.5674], ["H", "2i", 0.2012, 0.4325, 0.1493], ["H", "2i", 0.2237, 0.6194, 0.4213], ["H", "2i", 0.2457, 0.4238, 0.8248], ["H", "2i", 0.2499, 0.0171, 0.9956], ["H", "2i", 0.2583, 0.6646, 0.7444], ["H", "2i", 0.2903, 0.4104, 0.2855], ["H", "2i", 0.3119, 0.6707, 0.3121], ["H", "2i", 0.3441, 0.0756, 0.5765], ["H", "2i", 0.4382, 0.0058, 0.3383], ["H", "2i", 0.4813, 0.2121, 0.2548], ["H", "2i", 0.4879, 0.3659, 0.8914], ["H", "2i", 0.4899, 0.1631, 0.9774], ["N", "2i", 0.0494, 0.3428, 0.2504], ["N", "2i", 0.0749, 0.6603, 0.2743], ["S", "2i", 0.1702, 0.327, 0.4959], ["S", "2i", 0.1876, 0.7086, 0.0624]]}}, "values": {"formation_energy_eV_per_atom": -0.028, "energy_above_hull_meV_per_atom": 161, "cohesive_energy_eV_per_atom": 4.93, "band_gap_eV": 2.82, "gap_is_direct": false, "least_direct_gap_eV": 2.84, "density_g_per_cm3": 1.35, "volume_Å3_per_atom": 10.23, "magnetic_order": "none", "covalent_groups_of_non_metals_per_formula_unit": {"C16H16N2S2": 1}, "dimensions_of_bonding": 0, "is_polar": false, "nearest_neighbours_Å": {"H–N": 1.02, "C–H": 1.08, "C–N": 1.33, "C–C": 1.39, "C–S": 1.68}, "neighbours": {"C1 and C2": "1 N at 1.33 Å, 1 C at 1.48 Å (N–C–C 116°) and 1 S at 1.68 Å", "C3 and C5": "3 C at 1.40 to 1.48 Å", "C4, C6, C9, C10, C11, C12, C13, C14, C15 and C16": "1 H at 1.08 to 1.09 Å and 2 C at 1.39 to 1.40 Å (C–C–C 120 to 121°)", "C7 and C8": "2 H at 1.09 Å (109 to 110° apart), 1 N at 1.45 Å and 1 C at 1.53 Å (N–C–C 112 to 113°)", "H1 and H3": "1 N at 1.02 to 1.03 Å, facing 1 S at 2.36 to 2.40 Å (N–H···S 160 to 171°)", "H2, H4, H5, H6, H7, H8, H9, H10, H11, H12, H13, H14, H15 and H16": "1 C at 1.08 to 1.09 Å", "N1 and N2": "1 H at 1.02 to 1.03 Å and 2 C at 1.33 to 1.45 Å (C–N–C 125°)", "S1 and S2": "1 C at 1.68 Å"}, "lowest_mixture_of_other_formulas": [{"formula": "C", "share_of_atoms": 0.389}, {"formula": "CH4", "space_group": "I-43m", "share_of_atoms": 0.278, "formation_energy_eV_per_atom": -0.258, "structure_is_from": "the Materials Project"}, {"formula": "(NH4)2S", "space_group": "Fm-3m", "share_of_atoms": 0.229, "formation_energy_eV_per_atom": -0.377, "structure_is_from": "OQMD"}, {"formula": "(NH4)2S5", "space_group": "P2_1/c", "share_of_atoms": 0.104, "formation_energy_eV_per_atom": -0.3, "structure_is_from": "the Materials Project"}], "energy_above_that_mixture_meV_per_atom": 161}, "measured": ["Measured at 223 K: a = 8.665 Å, b = 9.460 Å, c = 10.346 Å, α = 105.55°, β = 98.93° and γ = 101.54° (Nagasawa et al., Acta Crystallographica E, 2014; COD 2239364). The relaxed volume is 5.6% smaller. In the measured cell, the relaxed fractional coordinates put every atom but H within 0.17 Å of its measured place, and every H within 0.32 Å. A measured place of H is often rough, above all where it was found with X-rays, which hardly see H and put it too near the atom that it is bonded to."], "notes_on_the_results": {"notes": ["DFT reaches this structure both by itself and after a learned potential has taken the relaxation's first steps. No distortion of lower symmetry was looked for, except any that an order of spins or orbitals brings, so the crystal may be unstable against one.", "Its volume ends 6% smaller than in the measured structure from which it began. The calculation leaves out thermal and zero-point expansion.", "The strongest bonds, judged by their lengths, form separate C₁₆H₁₆N₂S₂ groups, and the shortest contact between those is H–H at 2.11 Å. Between atoms other than H it is C–C at 3.33 Å.", "No moments survive from a start with parallel spins.", "The band gap is indirect, from Γ to the zone-boundary point k = (0.5, −0.5, 0). The least direct gap lies at Γ. Here k is in the reciprocal axes of the conventional cell."]}, "run_times": {"relaxation_and_ground_state": ["The learned potential PET-MAD, first guess at the structure, which DFT may not use (72 atoms): 63 s on 4 vCPUs (AMD EPYC).", "r²SCAN+rVV10 single point, 2 runs (72 atoms, 18 k-points, spin-polarised): 24 to 27 s each on 16 vCPUs (Intel Xeon).", "r²SCAN+rVV10 relaxation, 4 runs (72 atoms): from 19 s (18 k-points, 2 steps) to 49 s (18 k-points, 12 steps) on 16 vCPUs (Intel Xeon), summing to 2.3 min.", "r²SCAN+rVV10 single point with band energies, 2 runs (72 atoms, 18 k-points): 26 s (bands at 30 k-points) and 35 s (bands at 69 k-points) on 16 vCPUs (Intel Xeon).", "Together these used 71 vCPU-minutes."]}}